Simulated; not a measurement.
{"material": "amorphous SiO₂/largely crystalline HfO₂ with an oxide layer of 75% V and 25% Ge", "family": "dipole layers between amorphous silica and largely crystalline hafnia", "design": {"dopant": "Ge", "codopant": "V", "share": 75}, "added_cations_1e14_per_cm2": {"Ge": 1.81, "V": 5.44}, "method": "Learned potentials made this structure. NEP89 quenched the two films, and PET-MAD relaxed them, and then, with every mass set to 25 u, melted the middle of the stack at 5000 K, held it at 3200 K for 4.5 ps, cooled it to 1400 K in 9 ps and then to 100 K, and relaxed it. r²SCAN at 500 eV (PAW, Γ point, dipole correction) then relaxed it for up to 12 steps, towards 0.12 eV/Å. Atoms tagged 0 stayed where the potentials put them, and those tagged 2 moved as one body. The undoped stacks' and crystalline oxides' values were calculated beforehand in the DFT code, with the same PAW files. A threshold shift is the vacuum step of a blank, which is the same stack with a layer of HfO₂, less this stack's.", "check_against_measurements": "This method missed its check: for six elements, differences between mean shifts were 0.32 V off, where 0.25 was allowed and predicting no change gives 0.44. That supports a large change's direction, and not its size. The other quantities are unchecked. No measured shift was compared for Ge. No measured shift was compared for V.", "limits": "There is no silicon channel, gate metal or fixed charge, and the layer was put at the interface by hand. The potentials have no explicit long-range electrostatics. PET-MAD's energies favour large dipoles more than r²SCAN's do, so it probably exaggerates differences between layers. The slab's free faces can set its gap. The melt's height is fixed by an assumed volume for each oxide, which the added thickness mostly repeats.", "note": "This is one small glass. Its step scatters from glass to glass by 0.6 to 1.2 V, depending on the layer, so only the mean of many is a prediction. A state's shares are as the DFT code divides it among the atoms, and another division would give other shares.", "zero_of_the_shifts": "The blank only adds HfO₂ to HfO₂, which should shift nothing, yet its vacuum step lies 0.26 ± 0.05 V from that of the stack with no layer, for an unknown cause. So the zero of these shifts is unsure by about that much, and those from the blank were mostly more negative than the measured ones.", "threshold_shift_of_all_cells_V": {"mean": -0.283, "standard_error": 0.065, "cells": 126, "mean_from_the_stack_with_no_layer": -0.012}, "r2SCAN": {"vacuum_step_hafnia_less_silica_eV": -0.66, "slab_gap_eV": 1.547, "highest_filled_state_shares": {"O": 0.96, "Si": 0.0, "Hf": 0.04, "V": 0.0, "Ge": 0.0}, "lowest_empty_state_shares": {"O": 0.26, "Si": 0.02, "Hf": 0.01, "V": 0.72, "Ge": 0.0}, "threshold_shift_V": -0.486, "largest_force_left_eV_per_angstrom": 0.089, "dopants": {"Ge": {"effective_coordination_number": 4.2, "oxygen_bond_angstrom": 1.791, "share_of_its_oxygens_on_Si": 0.11, "share_of_its_oxygens_on_Hf": 0.67}, "V": {"effective_coordination_number": 3.86, "oxygen_bond_angstrom": 1.732, "share_of_its_oxygens_on_Si": 0.2, "share_of_its_oxygens_on_Hf": 0.68}}, "Si_O_Si_bridges": 44, "oxygens_on_one_Si": 8, "O_O_bonds": 0}, "structure_from_the_learned_potentials": {"cell_angstrom": [10.5, 10.5, 30.0], "elements": "O O O O O O O O O Si O O Si Si O Si Si Si O O O O O O O Si O O O O O Si O O O O O O O O O O Si Si Si O Si O O O Si O O O Si Si O O Si Si Si O Si O Si Si O O Si O Si Si O Hf O O Hf Hf Hf O O Hf Hf O O O O Hf O O O O Hf Hf Hf Hf Hf O O O O Hf Hf O O O Hf O Hf O O O Hf Hf O O Hf O O Hf O Hf O O O Hf Hf O O O O O O Hf O O O O O O O O O O O O O O V V Ge V O O O O Ge O O O O V O O O O V O O O V", "tags": "011011101101010001010010001001110010000111001101111111010001000001001111211122121221111211221111112221122222122211212222221212211111221222121111111111111111111111111111111", "positions_angstrom": [[2.528, 2.356, 7.932], [3.083, 8.292, 10.949], [8.99, 1.161, 10.163], [9.384, 2.866, 5.659], [1.298, 4.498, 12.567], [8.577, 2.867, 12.01], [7.861, 0.401, 12.447], [5.701, 1.542, 8.317], [2.377, 5.919, 10.772], [2.98, 7.099, 9.837], [9.777, 0.232, 5.928], [0.096, 6.726, 11.662], [1.121, 2.605, 8.706], [8.796, 3.631, 13.395], [4.651, 5.591, 5.389], [5.046, 5.304, 8.543], [5.757, 1.38, 6.704], [8.873, 10.085, 9.799], [10.267, 6.33, 7.744], [4.295, 0.506, 15.231], [6.161, 8.542, 8.046], [0.676, 4.146, 8.549], [4.117, 10.494, 12.533], [8.3, 8.687, 6.377], [2.06, 7.514, 8.53], [2.782, 2.344, 6.313], [1.902, 4.127, 14.984], [6.246, 7.569, 5.604], [6.214, 5.723, 7.511], [7.282, 9.898, 9.8], [9.367, 9.217, 11.083], [9.255, 5.841, 11.441], [2.756, 3.814, 5.625], [6.211, 10.37, 6.23], [3.958, 2.282, 10.316], [10.495, 1.789, 7.864], [9.468, 9.701, 8.383], [2.093, 6.323, 6.22], [4.251, 1.66, 6.091], [4.704, 9.922, 9.869], [1.243, 2.411, 10.278], [5.9, 8.03, 10.99], [6.706, 8.83, 6.55], [8.045, 3.649, 6.245], [3.632, 9.808, 11.09], [2.532, 2.228, 12.516], [3.29, 5.213, 6.208], [7.585, 8.364, 13.02], [6.479, 1.992, 10.778], [4.467, 6.593, 9.376], [1.504, 6.073, 12.13], [5.583, 4.043, 9.39], [2.361, 0.232, 10.73], [7.867, 6.579, 11.196], [1.117, 7.121, 7.258], [2.562, 1.815, 10.954], [1.428, 1.684, 5.664], [7.371, 4.934, 5.417], [9.78, 4.975, 8.51], [7.933, 1.588, 11.329], [6.162, 5.963, 5.906], [6.855, 2.518, 6.269], [9.676, 9.382, 6.812], [8.59, 4.231, 7.685], [10.389, 1.69, 6.232], [6.0, 8.974, 9.631], [3.717, 4.89, 7.738], [0.492, 8.458, 6.567], [6.757, 7.251, 12.149], [9.373, 5.029, 10.059], [5.422, 2.439, 9.653], [8.668, 9.487, 12.547], [3.518, 9.031, 24.611], [2.429, 4.707, 16.919], [7.026, 0.228, 20.953], [7.483, 8.044, 20.623], [1.769, 2.631, 24.181], [1.77, 7.88, 24.178], [8.684, 6.333, 20.345], [7.021, 6.59, 24.547], [2.162, 2.845, 19.886], [3.518, 5.216, 23.08], [5.269, 7.879, 24.179], [10.184, 2.967, 14.047], [3.967, 7.834, 15.276], [0.678, 3.597, 17.441], [3.238, 2.806, 17.173], [0.023, 10.466, 23.08], [6.952, 5.552, 21.0], [4.016, 5.056, 18.111], [0.017, 3.781, 24.604], [5.268, 9.346, 22.791], [1.546, 0.779, 19.961], [3.947, 3.741, 19.641], [5.591, 7.216, 20.599], [8.73, 9.598, 20.401], [5.114, 6.593, 17.029], [5.872, 6.526, 18.828], [0.02, 6.592, 24.547], [3.52, 1.341, 24.553], [1.77, 4.095, 22.789], [5.786, 4.646, 14.473], [2.805, 1.026, 16.673], [8.772, 9.35, 22.787], [1.771, 1.368, 22.599], [8.772, 6.621, 22.593], [8.769, 2.629, 24.174], [0.02, 9.033, 24.605], [9.987, 1.972, 17.436], [7.016, 3.779, 24.6], [5.266, 1.367, 22.593], [7.02, 1.34, 24.544], [1.551, 7.092, 20.415], [0.427, 4.04, 19.492], [5.269, 6.618, 22.595], [1.525, 9.252, 15.371], [5.268, 2.63, 24.174], [8.769, 4.098, 22.786], [8.775, 1.37, 22.591], [0.019, 5.215, 23.079], [1.772, 6.617, 22.596], [7.02, 10.463, 23.078], [10.488, 10.492, 20.935], [3.519, 3.782, 24.607], [0.051, 5.412, 20.969], [7.018, 5.215, 23.079], [3.519, 10.464, 23.084], [10.177, 2.121, 19.44], [9.922, 0.721, 15.885], [4.239, 5.215, 15.626], [3.539, 7.677, 20.488], [3.497, 0.293, 20.919], [1.772, 9.344, 22.787], [8.771, 7.882, 24.175], [5.216, 2.207, 19.819], [3.519, 6.59, 24.551], [0.02, 1.34, 24.551], [5.267, 4.096, 22.784], [8.464, 9.777, 18.412], [7.02, 9.031, 24.604], [8.435, 6.985, 18.188], [3.683, 5.097, 20.974], [8.329, 3.129, 17.107], [7.496, 3.622, 14.31], [4.788, 2.77, 13.883], [1.824, 6.559, 16.133], [2.226, 1.642, 14.713], [9.428, 5.314, 16.178], [3.594, 9.069, 19.104], [8.307, 4.861, 17.178], [10.294, 9.67, 15.245], [3.871, 1.318, 13.828], [9.053, 4.791, 18.953], [9.915, 9.56, 13.564], [1.186, 0.798, 17.903], [2.1, 6.941, 13.374], [5.286, 0.642, 20.592], [6.557, 8.22, 16.767], [3.601, 0.14, 18.292], [10.102, 7.899, 20.352], [1.583, 5.679, 18.898], [8.12, 8.402, 17.346], [9.296, 8.47, 16.052], [6.708, 5.36, 16.304], [1.828, 9.108, 19.545], [5.268, 9.365, 19.8], [1.383, 3.207, 13.753], [6.033, 6.144, 13.13], [3.758, 7.995, 17.848], [9.14, 5.118, 12.887], [2.373, 7.657, 15.0]]}, "structure_after_r2SCAN": {"cell_angstrom": [10.5, 10.5, 30.0], "elements": "O O O O O O O O O Si O O Si Si O Si Si Si O O O O O O O Si O O O O O Si O O O O O O O O O O Si Si Si O Si O O O Si O O O Si Si O O Si Si Si O Si O Si Si O O Si O Si Si O Hf O O Hf Hf Hf O O Hf Hf O O O O Hf O O O O Hf Hf Hf Hf Hf O O O O Hf Hf O O O Hf O Hf O O O Hf Hf O O Hf O O Hf O Hf O O O Hf Hf O O O O O O Hf O O O O O O O O O O O O O O V V Ge V O O O O Ge O O O O V O O O O V O O O V", "tags": "011011101101010001010010001001110010000111001101111111010001000001001111211122121221111211221111112221122222122211212222221212211111221222121111111111111111111111111111111", "positions_angstrom": [[2.528, 2.356, 7.932], [3.088, 8.262, 10.933], [9.007, 1.177, 10.103], [9.384, 2.866, 5.659], [1.351, 4.436, 12.486], [8.759, 2.894, 11.928], [7.94, 0.469, 12.425], [5.701, 1.542, 8.317], [2.448, 5.856, 10.702], [3.003, 7.086, 9.808], [9.777, 0.232, 5.928], [0.196, 6.706, 11.62], [1.121, 2.605, 8.706], [8.92, 3.622, 13.342], [4.651, 5.591, 5.389], [5.046, 5.304, 8.543], [5.757, 1.38, 6.704], [8.856, 10.102, 9.776], [10.267, 6.33, 7.744], [4.484, 0.522, 15.159], [6.161, 8.542, 8.046], [0.676, 4.146, 8.549], [4.149, 10.456, 12.485], [8.3, 8.687, 6.377], [2.06, 7.514, 8.53], [2.782, 2.344, 6.313], [2.076, 4.116, 14.891], [6.246, 7.569, 5.604], [6.214, 5.723, 7.511], [7.262, 9.947, 9.777], [9.356, 9.226, 11.039], [9.325, 5.863, 11.434], [2.756, 3.814, 5.625], [6.211, 10.37, 6.23], [3.999, 2.242, 10.316], [10.495, 1.789, 7.864], [9.468, 9.701, 8.383], [2.093, 6.323, 6.22], [4.251, 1.66, 6.091], [4.691, 9.893, 9.834], [1.272, 2.405, 10.273], [5.945, 8.028, 10.968], [6.706, 8.83, 6.55], [8.045, 3.649, 6.245], [3.632, 9.779, 11.06], [2.568, 2.165, 12.493], [3.29, 5.213, 6.208], [7.603, 8.446, 13.013], [6.546, 2.064, 10.778], [4.498, 6.619, 9.345], [1.587, 6.006, 12.064], [5.578, 4.051, 9.396], [2.364, 0.204, 10.689], [7.984, 6.679, 11.203], [1.117, 7.121, 7.258], [2.589, 1.781, 10.922], [1.428, 1.684, 5.664], [7.371, 4.934, 5.417], [9.78, 4.975, 8.51], [8.011, 1.645, 11.299], [6.162, 5.963, 5.906], [6.855, 2.518, 6.269], [9.676, 9.382, 6.812], [8.59, 4.231, 7.685], [10.389, 1.69, 6.232], [6.01, 8.98, 9.622], [3.717, 4.89, 7.738], [0.492, 8.458, 6.567], [6.833, 7.302, 12.135], [9.37, 5.039, 10.054], [5.458, 2.444, 9.656], [8.71, 9.533, 12.515], [3.704, 8.846, 24.422], [2.6, 4.739, 16.837], [7.224, 0.084, 20.768], [7.672, 7.899, 20.463], [1.955, 2.445, 23.991], [1.956, 7.694, 23.989], [8.858, 6.184, 20.17], [7.207, 6.405, 24.358], [2.341, 2.707, 19.767], [3.704, 5.03, 22.891], [5.456, 7.693, 23.99], [10.285, 2.971, 14.05], [4.151, 7.817, 15.096], [0.898, 3.494, 17.293], [3.501, 2.821, 17.248], [0.209, 10.28, 22.89], [7.138, 5.39, 20.805], [4.217, 5.078, 17.984], [0.203, 3.596, 24.415], [5.454, 9.16, 22.602], [1.75, 0.66, 19.848], [4.139, 3.578, 19.393], [5.779, 7.082, 20.437], [8.923, 9.45, 20.232], [5.335, 6.54, 16.892], [6.133, 6.473, 18.654], [0.206, 6.406, 24.358], [3.707, 1.156, 24.364], [1.956, 3.909, 22.6], [5.919, 4.607, 14.358], [3.054, 1.061, 16.643], [8.958, 9.164, 22.598], [1.958, 1.183, 22.41], [8.959, 6.435, 22.403], [8.955, 2.443, 23.984], [0.206, 8.848, 24.415], [10.172, 1.893, 17.286], [7.203, 3.594, 24.411], [5.452, 1.181, 22.404], [7.207, 1.154, 24.354], [1.727, 6.98, 20.259], [0.63, 3.896, 19.346], [5.455, 6.432, 22.406], [1.715, 9.204, 15.148], [5.454, 2.444, 23.985], [8.955, 3.913, 22.596], [8.961, 1.184, 22.402], [0.205, 5.029, 22.889], [1.958, 6.431, 22.406], [7.206, 10.278, 22.889], [10.673, 10.36, 20.752], [3.706, 3.597, 24.417], [0.239, 5.273, 20.79], [7.204, 5.03, 22.889], [3.706, 10.279, 22.895], [10.317, 2.026, 19.271], [10.086, 0.601, 15.787], [4.396, 5.187, 15.493], [3.72, 7.526, 20.302], [3.685, 0.133, 20.744], [1.958, 9.158, 22.598], [8.957, 7.696, 23.986], [5.404, 2.046, 19.635], [3.705, 6.404, 24.361], [0.206, 1.155, 24.361], [5.453, 3.911, 22.595], [8.676, 9.617, 18.239], [7.206, 8.846, 24.414], [8.638, 6.848, 18.011], [3.875, 4.893, 20.776], [8.519, 3.045, 16.913], [7.589, 3.517, 14.2], [4.869, 2.756, 13.75], [2.006, 6.569, 16.052], [2.372, 1.637, 14.715], [9.621, 5.223, 16.006], [3.782, 8.951, 18.948], [8.5, 4.768, 17.012], [10.482, 9.583, 15.108], [3.973, 1.301, 13.768], [9.255, 4.664, 18.77], [10.015, 9.57, 13.449], [1.413, 0.748, 17.766], [2.25, 6.838, 13.283], [5.485, 0.503, 20.438], [6.793, 8.131, 16.566], [3.833, 0.027, 18.143], [10.288, 7.766, 20.182], [1.759, 5.569, 18.725], [8.354, 8.267, 17.158], [9.549, 8.313, 15.88], [6.888, 5.274, 16.146], [2.02, 9.0, 19.378], [5.451, 9.227, 19.659], [1.486, 3.183, 13.71], [6.141, 6.149, 13.07], [3.945, 7.91, 17.67], [9.207, 5.138, 12.882], [2.559, 7.614, 14.867]]}, "run_times": ["melt and quench of 2 cells with the learned potential PET-MAD, 64 runs (171 atoms): 2,425 to 5,981 s each on 4 vCPUs (AMD EPYC, Intel Xeon).", "r²SCAN relaxation, 128 runs (171 atoms): 120 to 1,253 s each on 16 vCPUs (AMD EPYC, Intel Xeon).", "HSE06 single point, 4 runs (171 atoms): 640 to 1,909 s each on 16 vCPUs (AMD EPYC, Intel Xeon)."]}